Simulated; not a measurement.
{"formula": "Tl2TiCl4F2", "space_group": "C2/m", "property": "band gap", "method": {"name": "HSE06, without phonons or spin–orbit coupling, but for the values that name the coupling", "program": "dft", "known_error": "We have no test on such crystals, and in our tests on other compounds of early transition metals HSE06 was usually wider than the measured gap, mostly an edge of absorption, by 0.4 to 1.0 eV."}, "notes": ["The change that spin–orbit coupling makes to the gap is from HSE06 made self-consistent with it.", "In our tests on five halides of Tl or Pb, HSE06's gap with the coupling was 0.4 to 1.0 eV narrower than the measured one.", "Coordinates of k are in the reciprocal axes of the conventional cell."], "values": {"band_gap_eV": 2.97, "gap_type": "indirect", "valence_top_at": "zone-boundary point k = (1, 0, 0)", "conduction_bottom_at": "Γ", "least_direct_gap_eV": 3.18, "least_direct_gap_at": "zone-boundary point k = (1, 0, 0)", "band_gap_with_spin_orbit_eV": 2.95, "least_direct_gap_with_spin_orbit_eV": 3.17}, "structure": {"cell": {"a": 10.909, "b": 6.882, "c": 5.45, "beta": 99.96}, "sites": [["Tl", "4i", 0.3314, 0, 0.6883], ["Ti", "2a", 0, 0, 0], ["Cl", "8j", 0.0995, 0.2454, 0.8007], ["F", "4i", 0.132, 0, 0.2586]], "relaxed_in": "r²SCAN+rVV10", "starting_structure": "a calculated one from the Alexandria database"}, "ground_state": {"method": "r²SCAN+rVV10", "program": "dft", "energy_above_hull_meV_per_atom": 13, "band_gap_eV": 2.17, "band_gap_with_spin_orbit_eV": 2.15, "magnetic_order": "none"}, "run_times": {"this_property": ["HSE06 single point with band energies, 3 runs (9 atoms): from 10 s (3×3×3 k-mesh, bands at 1 k-point) to 16 s (50 k-points, bands at 7 k-points) on 16 vCPUs (Intel Xeon), summing to 38 s.", "HSE06+SOC single point with band energies (9 atoms, 3×3×3 k-mesh, bands at 1 k-point): 44 s on 16 vCPUs (Intel Xeon).", "Together these used 22 vCPU-minutes."]}}